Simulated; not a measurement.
{"material": "amorphous Nb₀.₉Ga₀.₁O₂.₄ on 4H-SiC", "family": "amorphous insulators on GaN and silicon carbide", "design": {"channel": "4H-SiC", "host": "Nb", "guest": "Ga", "share": 0.1, "nitrogen": 0}, "what": "one cell of amorphous Nb₀.₉Ga₀.₁O₂.₄", "formula": "Ga3Nb27O72", "method": "Quenched from the melt with the learned potential PET-MAD, which also gave the vibrations, and relaxed with its cell in r²SCAN (our DFT code). The gap with vibrations is from one snapshot, so its difference from the gap at rest is noisy. A gap is at Γ. It passes over one filled level for every 20 anions, and up to as many empty ones that are spread over fewer than ten atoms. Our DFT code is version 0.2.0, and VASP is version 6.6.1, in our patched build r10. PET-MAD gives forces in two ways, as the gradient of its energy and by a quicker direct prediction, which needn't agree with it. This cell was quenched with the gradient, and the glasses in the method's own check against measurements with the direct forces. The optical permittivity is from r²SCAN in VASP.", "check_against_measurements": {"summary": "Barriers for holes were compared with 18 photoemission values from three groups, mostly of simple oxides on GaN. A change of insulator within one group's values was 0.63 eV off, against 1.03 eV for predicting no change, but among the metal oxides alone it was hardly better than predicting no change. Barriers for electrons failed the same check (1.6 eV off, no better than no change), and oxynitrides, the interface's own dipole and the other properties are unchecked.", "properties": {"barrier for holes": {"bar": "missed, with an error in a change of 0.63 eV, where 0.5 was allowed and predicting no change gives 1.03", "least_change_taken_as_resolved": "0.65 eV"}}, "failed": {"barrier for electrons": "an error in a change of 1.63 eV, against a bar of 0.50 and 1.60 for predicting no change"}}, "known_limit": "Against 12 measured cases on GaN and SiC, ten of this method's conduction edges were within about 0.8 eV, as often high as low. MgO's was about 3 eV too low, and that of an oxide of Al and Ti 1.5 eV too high. So a change in the barrier for electrons between insulators was no better than predicting none.", "caveats": ["By our own rule, a cell is partly crystallised if its cations' strongest Bragg peak is over half a perfect crystal's. Glassy ones have 0.15 to 0.4 of it, and some lie between.", "The hybrid's gaps of these glasses can miss those of real films by about 2 eV either way. Silica's is 9.9 eV against a measured 8.9 (Afanas'ev and Stesmans, 2000), and MgO's barriers on GaN are 2.3 eV for holes and 0.1 for electrons, against a measured 1.2 and 2.8 (Supardan and colleagues, 2019)."], "quench_ps": 13.8, "partly_crystallised": false, "density_g_cm3": 3.842, "optical_permittivity_zz": 4.022, "gap_ev": {"r2scan": 3.498, "hse06": 4.525, "dielectric_dependent_pbe0": 5.275, "dielectric_dependent_pbe0_with_vibrations": 4.812}, "cations": {"Ga": {"anions_around": 4.333, "median_bond_angstrom": 1.846}, "Nb": {"anions_around": 5.259, "median_bond_angstrom": 1.935}}, "largest_force_left_ev_angstrom": 0.028, "structure_from_learned_potential": {"lattice_angstrom": [[11.874, 0.0, 0.0], [0.0, 11.874, 0.0], [0.0, 0.0, 11.874]], "sites_fractional": [["O", 0.2331, 0.2398, 0.9595], ["Nb", 0.0168, 0.7904, 0.254], ["Nb", 0.2432, 0.1988, 0.2688], ["Nb", 0.2784, 0.7991, 0.2284], ["O", 0.239, 0.0521, 0.6164], ["O", 0.087, 0.2124, 0.5375], ["O", 0.8907, 0.5807, 0.6368], ["Nb", 0.0564, 0.5829, 0.6614], ["Nb", 0.1222, 0.1257, 0.9833], ["O", 0.0019, 0.8427, 0.4048], ["O", 0.2977, 0.4496, 0.8253], ["O", 0.6602, 0.5364, 0.6961], ["Nb", 0.5157, 0.071, 0.8339], ["Nb", 0.317, 0.9895, 0.4793], ["O", 0.9118, 0.4936, 0.0319], ["O", 0.7063, 0.4833, 0.4967], ["O", 0.6188, 0.9988, 0.191], ["O", 0.4952, 0.3641, 0.7295], ["Nb", 0.0716, 0.8277, 0.5538], ["O", 0.9942, 0.0749, 0.0717], ["Nb", 0.4804, 0.0386, 0.138], ["Ga", 0.4845, 0.2003, 0.4002], ["O", 0.433, 0.3382, 0.9643], ["O", 0.6989, 0.8886, 0.3595], ["O", 0.3856, 0.6864, 0.2476], ["O", 0.4768, 0.5164, 0.5533], ["O", 0.219, 0.8513, 0.5329], ["O", 0.3179, 0.3584, 0.5946], ["O", 0.8394, 0.0993, 0.2437], ["Nb", 0.5287, 0.8256, 0.638], ["O", 0.2323, 0.0855, 0.387], ["O", 0.3285, 0.9032, 0.3337], ["Nb", 0.3871, 0.4286, 0.459], ["O", 0.7094, 0.2856, 0.6415], ["O", 0.4297, 0.9271, 0.8894], ["O", 0.7795, 0.2044, 0.0258], ["O", 0.2234, 0.5926, 0.6763], ["Nb", 0.7181, 0.0467, 0.3269], ["O", 0.4338, 0.7153, 0.6994], ["O", 0.923, 0.1583, 0.6676], ["O", 0.1188, 0.8811, 0.1898], ["O", 0.4149, 0.1361, 0.2392], ["Nb", 0.5935, 0.409, 0.6185], ["O", 0.0702, 0.6564, 0.5069], ["O", 0.2625, 0.5075, 0.4117], ["O", 0.7955, 0.6899, 0.4377], ["Nb", 0.8173, 0.1997, 0.5687], ["O", 0.6223, 0.1663, 0.3392], ["O", 0.0777, 0.0952, 0.8317], ["Ga", 0.132, 0.5809, 0.3899], ["O", 0.0463, 0.7413, 0.6913], ["O", 0.8587, 0.8055, 0.2158], ["Nb", 0.103, 0.1135, 0.6706], ["O", 0.8759, 0.3331, 0.8483], ["O", 0.2622, 0.7556, 0.0732], ["O", 0.4472, 0.8699, 0.5201], ["O", 0.1139, 0.2731, 0.3232], ["O", 0.1413, 0.4484, 0.9992], ["O", 0.0347, 0.9682, 0.6168], ["Nb", 0.3373, 0.6183, 0.7818], ["O", 0.1665, 0.7109, 0.3092], ["O", 0.4416, 0.081, 0.487], ["O", 0.8025, 0.5726, 0.2454], ["O", 0.0109, 0.6422, 0.1841], ["O", 0.2004, 0.9738, 0.962], ["Nb", 0.7397, 0.7421, 0.305], ["Nb", 0.3054, 0.8642, 0.9629], ["Nb", 0.7486, 0.6039, 0.5783], ["O", 0.1881, 0.2459, 0.7317], ["O", 0.7719, 0.0745, 0.4823], ["O", 0.5285, 0.3198, 0.4938], ["Nb", 0.9266, 0.5056, 0.1999], ["O", 0.6567, 0.39, 0.9047], ["O", 0.5604, 0.9597, 0.7198], ["Nb", 0.0403, 0.335, 0.4534], ["O", 0.3854, 0.9129, 0.1139], ["Nb", 0.2818, 0.387, 0.0282], ["O", 0.4746, 0.5753, 0.8681], ["O", 0.9079, 0.3362, 0.196], ["Nb", 0.8983, 0.1959, 0.1195], ["O", 0.2746, 0.7353, 0.8608], ["O", 0.6515, 0.1492, 0.8296], ["Nb", 0.4891, 0.5707, 0.2021], ["O", 0.0232, 0.4794, 0.3389], ["O", 0.5037, 0.1023, 0.9985], ["O", 0.4794, 0.4719, 0.3155], ["O", 0.4088, 0.1632, 0.7761], ["O", 0.6579, 0.7485, 0.5997], ["O", 0.3542, 0.2851, 0.3751], ["Nb", 0.3277, 0.3153, 0.7432], ["O", 0.599, 0.5195, 0.0923], ["O", 0.0735, 0.4441, 0.5602], ["O", 0.2739, 0.3329, 0.1699], ["Nb", 0.9886, 0.4124, 0.925], ["Nb", 0.5319, 0.4603, 0.9595], ["Ga", 0.7414, 0.2645, 0.8844], ["O", 0.3857, 0.5147, 0.0807], ["O", 0.0159, 0.2653, 0.0053], ["O", 0.1979, 0.1219, 0.1436], ["O", 0.6049, 0.6838, 0.2499], ["O", 0.8856, 0.2994, 0.4637], ["O", 0.0372, 0.5028, 0.8004]]}, "structure_after_r2scan": {"lattice_angstrom": [[12.017, -0.118, -0.156], [-0.118, 11.718, -0.222], [-0.156, -0.222, 11.884]], "sites_fractional": [["O", 0.2312, 0.2367, 0.9559], ["Nb", 0.0206, 0.7912, 0.2555], ["Nb", 0.2422, 0.1989, 0.2668], ["Nb", 0.2776, 0.7978, 0.2263], ["O", 0.2347, 0.0606, 0.6102], ["O", 0.0806, 0.2067, 0.5247], ["O", 0.895, 0.5794, 0.6315], ["Nb", 0.0582, 0.5805, 0.6625], ["Nb", 0.1203, 0.1238, 0.9783], ["O", 0.0053, 0.8391, 0.4075], ["O", 0.2992, 0.4488, 0.8271], ["O", 0.6709, 0.5386, 0.7033], ["Nb", 0.5084, 0.0725, 0.838], ["Nb", 0.3164, 0.9931, 0.4778], ["O", 0.9169, 0.4913, 0.0293], ["O", 0.6979, 0.487, 0.4977], ["O", 0.6123, 0.9966, 0.1931], ["O", 0.4961, 0.3649, 0.7338], ["Nb", 0.0757, 0.8247, 0.5567], ["O", 0.9959, 0.0714, 0.0702], ["Nb", 0.4777, 0.0399, 0.1386], ["Ga", 0.4839, 0.2018, 0.3985], ["O", 0.4285, 0.3357, 0.9591], ["O", 0.7056, 0.8895, 0.3559], ["O", 0.3872, 0.6876, 0.2441], ["O", 0.4762, 0.5193, 0.5689], ["O", 0.2197, 0.8542, 0.5328], ["O", 0.3212, 0.3562, 0.597], ["O", 0.8338, 0.1025, 0.2381], ["Nb", 0.5265, 0.8236, 0.6379], ["O", 0.2328, 0.0845, 0.3809], ["O", 0.3348, 0.9058, 0.3322], ["Nb", 0.3877, 0.4316, 0.4651], ["O", 0.7092, 0.2883, 0.6424], ["O", 0.4169, 0.9304, 0.8919], ["O", 0.7834, 0.1966, 0.0162], ["O", 0.2241, 0.5852, 0.675], ["Nb", 0.7188, 0.0487, 0.3249], ["O", 0.4323, 0.7174, 0.7019], ["O", 0.9265, 0.1696, 0.665], ["O", 0.1226, 0.8835, 0.1962], ["O", 0.4189, 0.1405, 0.2431], ["Nb", 0.5943, 0.4112, 0.6278], ["O", 0.0732, 0.6536, 0.508], ["O", 0.2654, 0.5112, 0.4183], ["O", 0.7989, 0.6941, 0.4441], ["Nb", 0.8189, 0.2075, 0.5676], ["O", 0.6232, 0.1659, 0.3476], ["O", 0.0786, 0.0951, 0.8255], ["Ga", 0.1374, 0.5817, 0.39], ["O", 0.0557, 0.7407, 0.6955], ["O", 0.8636, 0.8031, 0.219], ["Nb", 0.1003, 0.1179, 0.6639], ["O", 0.8719, 0.3335, 0.8461], ["O", 0.2549, 0.7531, 0.0714], ["O", 0.4434, 0.8735, 0.5243], ["O", 0.1101, 0.2675, 0.3127], ["O", 0.1435, 0.4468, 0.9986], ["O", 0.0337, 0.9667, 0.6187], ["Nb", 0.3407, 0.6137, 0.7796], ["O", 0.1697, 0.7107, 0.3098], ["O", 0.4388, 0.0887, 0.4907], ["O", 0.8083, 0.5733, 0.246], ["O", 0.0134, 0.6412, 0.1803], ["O", 0.1896, 0.9661, 0.9568], ["Nb", 0.7482, 0.7393, 0.3084], ["Nb", 0.2974, 0.862, 0.9617], ["Nb", 0.7501, 0.6069, 0.5815], ["O", 0.1828, 0.2528, 0.7293], ["O", 0.7785, 0.0769, 0.4805], ["O", 0.5271, 0.3251, 0.4954], ["Nb", 0.9293, 0.5042, 0.1976], ["O", 0.6557, 0.3921, 0.9096], ["O", 0.5567, 0.9543, 0.7312], ["Nb", 0.0381, 0.3316, 0.445], ["O", 0.3796, 0.9133, 0.113], ["Nb", 0.2828, 0.3887, 0.0291], ["O", 0.4766, 0.5779, 0.8723], ["O", 0.9102, 0.3344, 0.1909], ["Nb", 0.8992, 0.1896, 0.1142], ["O", 0.2729, 0.7266, 0.86], ["O", 0.6399, 0.1548, 0.8293], ["Nb", 0.4906, 0.5709, 0.2094], ["O", 0.0285, 0.4784, 0.3334], ["O", 0.5047, 0.1053, 0.0029], ["O", 0.4755, 0.4762, 0.3234], ["O", 0.4012, 0.1596, 0.7751], ["O", 0.6545, 0.7467, 0.5998], ["O", 0.3514, 0.2862, 0.3784], ["Nb", 0.3282, 0.3123, 0.7437], ["O", 0.595, 0.5125, 0.1002], ["O", 0.0753, 0.4408, 0.5547], ["O", 0.2754, 0.3334, 0.169], ["Nb", 0.9913, 0.4094, 0.922], ["Nb", 0.5296, 0.4594, 0.96], ["Ga", 0.7392, 0.2669, 0.8837], ["O", 0.3865, 0.5162, 0.08], ["O", 0.0157, 0.2621, 0.0005], ["O", 0.205, 0.1183, 0.1366], ["O", 0.6088, 0.6816, 0.2573], ["O", 0.8837, 0.3044, 0.461], ["O", 0.0375, 0.4997, 0.7977]]}, "run_times": ["r²SCAN and HSE06 on the channel's crystal in our DFT code (8 atoms): 8 s on 16 vCPUs (Intel Xeon).", "melt and quench of the insulator on the channel with PET-MAD, 10 runs (275 atoms): 618 to 1,947 s each on 16 vCPUs (AMD EPYC, Intel Xeon).", "r²SCAN relaxation of the stack in our DFT code, 10 runs (371 atoms): 246 to 676 s each on 16 vCPUs (AMD EPYC, Intel Xeon).", "melt, quench and vibrations of the glass with PET-MAD, on its energy's gradient, 6 runs (102 atoms): 3,285 to 3,329 s each on 4 vCPUs (AMD EPYC).", "r²SCAN relaxation of the glass in our DFT code, 6 runs (102 atoms): 168 to 467 s each on 16 vCPUs (AMD EPYC, Intel Xeon).", "levels of the glass in our DFT code, once with HSE06 and twice with dielectric-dependent PBE0, 6 runs (102 atoms): 267 to 766 s each on 16 vCPUs (AMD EPYC, Intel Xeon)."]}